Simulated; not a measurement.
{"formula": "Ag2BeSiS4", "space_group": "I-4", "property": "point defect", "of": {"defect": "N on S's site"}, "method": {"name": "r²SCAN supercell at one k-point, searched from several starting structures in PBEsol, corrected for its size, and set against HSE06's band edges", "program": "VASP 6.6.1, with our DFT code for the band edges and the permittivity, and pydefect 0.10.1 for the correction", "known_error": "Twenty-four acceptors' levels were 0.26 eV from measured ones on average, and mostly too deep, and localised holes were up to 0.8 eV too deep; formation energies were 0.5 eV off for Schottky and Frenkel pairs, nearly all in halides, and a like calculation of neutral oxygen vacancies was 0.8 eV off."}, "notes": ["Charges from +1 to −1 were calculated, in a supercell of 48 atoms whose images lie 10.1 Å apart. There, at one mean-value k-point, away from Γ, VASP relaxed eight defect structures with PBEsol, and then, with r²SCAN, the best at each charge that the defect held. A relaxation stops, often at its first step in the second functional, once it is predicted to gain under 4 meV more in the first or 8 meV in the second, and that gain is counted. One that runs out of steps may have up to 50 meV left. The size correction (after Kumagai and Oba) uses a static permittivity of 8.1 to 8.6 by axis.", "The remaining notes are on the crystal's structure and ground state.", "r²SCAN puts Cu's and Ag's filled d levels too high, so such a compound's gap is typically 0.6 to 1.1 eV too narrow, and can close."], "caution": "Some of these results are doubtful; see the notes after them.", "structure": {"cell": {"a": 5.63, "c": 9.646}, "sites": [["Ag", "2a", 0, 0, 0], ["Ag", "2c", 0, 0.5, 0.25], ["Be", "2b", 0, 0, 0.5], ["Si", "2d", 0, 0.5, 0.75], ["S", "8g", 0.1858, 0.25, 0.6232]], "relaxed_in": "r²SCAN", "starting_structure": "a calculated one from the Alexandria database"}, "values": {"host_band_gap_eV": 3.38, "stable_charges": [0, -1], "further_charges_may_be_stable": true, "transition_levels": [{"charges": "0/-1", "above_valence_band_eV": 0.62, "below_conduction_band_eV": 2.76, "kind": "hole localised at the defect"}], "formation_energy_with_fermi_level_at_valence_band_top_eV": {"0": 2.74, "-1": 3.36}, "formation_energy_with_fermi_level_in_mid_gap_eV": 1.67, "growth_for_these_energies": {"favours_the_defect": "most", "chemical_potentials_from_elements_at_0_K_eV": {"N": -1.03, "S": -0.35}, "in_equilibrium_with": ["N₂ gas at 1000 K and 1 bar", "solid BeS from the Materials Project", "solid Si₃N₄ from the Materials Project", "solid Ag₈SiS₆ from the Materials Project"]}, "unpaired_electrons": {"0": 1, "-1": 0}}, "ground_state": {"method": "r²SCAN", "program": "our DFT code", "energy_above_hull_meV_per_atom": 0, "magnetic_order": "none"}, "notes_on_the_results": {"notes": ["Aligned by the mean electrostatic potential, HSE06's valence-band top lies 0.54 eV below r²SCAN's, and its conduction-band bottom 0.16 eV above r²SCAN's, whose gap is 2.68 eV with the supercell's settings. Unless it is said below, a deep level stays put while those edges move, so its depth changes by that edge's shift.", "At the level (0/−1) the hole is localised on and around one Ag (one with 1 N and 3 S neighbours). Its energy is taken from the orbital that it empties, in the distorted cell with that orbital filled, since r²SCAN would spread it out, and moves with the valence-band top from r²SCAN to HSE06. In our tests holes that spread this far over their neighbours came out 0.2 to 0.3 eV too deep in a cell of the usual size. It isn't known whether the defect can turn positive, since no starting structure put a second hole into the first one's distortion.", "At a charge of −1, it has 1 Be at 1.61 Å, 1 Si at 1.67 Å and 2 Ag at 2.31 Å, where S had 1 Be at 2.12 Å, 1 Si at 2.14 Å and 2 Ag at 2.56 Å, and lies 0.3 Å off the site. At a charge of 0 the defect has the localised hole. 25% of its orbital is on one Ag, with 24% on one N and 17% on another Ag nearby. The first Ag's bond to N, of 2.32 Å, shortens by 0.06 Å, and its 3 bonds to S, of 2.63 to 2.78 Å, change by between −0.06 and +0.07 Å.", "The following capture's numbers are only for information, and aren't settled, since the carrier is loosely trapped, and in GaN such a one's emission came out 0.8 eV too low. At a charge of 0 the defect can capture an electron from the conduction-band bottom, which frees 2.76 eV. The atoms then move, by 2.3 amu^½ Å in mass-weighted distance, and give 0.28 eV to phonons, so the emission peaks at 2.49 eV. Of that relaxation, 0.11 eV is the correction for the cell's size, mostly for the ions' polarisation beyond it. The motion and its forces are only those within the cell. By the forces that set off that motion, the phonons' mean energy is 66 meV, and so the Huang–Rhys factor is 4.2. That makes the band 0.32 eV wide at half its height in the cold, and 0.34 eV at 300 K. The two states' parabolas cross 5.6 eV up, which is the classical barrier to capture without light. Any error in HSE06's gap passes into these energies.", "N₂ is taken as no richer than at 1000 K and 1 bar, and all else is at 0 K. With the Fermi level less than 0.02 eV below the conduction-band bottom its energy is below zero, so it would form until it had pushed the Fermi level back.", "Only the nearest neighbours are listed, so longer bonds may be left out. HSE06 often makes so wide a gap too narrow, by a few tenths of an eV or, in the widest, by over 2 eV, so levels may lie further from one edge or both than is given, and one just inside the true gap may be missed. The edges' error also passes into the formation energies of charged states, and of those with a shallow or localised carrier."]}, "run_times": {"this_property": ["Our DFT code, r²SCAN single point (8 atoms, 4×4×4 k-mesh): 11 s on 4 vCPUs (AMD EPYC 7R43).", "Our DFT code, HSE06 single point with band energies (8 atoms, 4×4×4 k-mesh, bands at 1 k-point): 13 s on 16 vCPUs (AMD EPYC).", "Our DFT code, r²SCAN single point with band energies (8 atoms, 5×5×5 k-mesh, bands at 4 k-points): 7 s on 4 vCPUs (Intel Xeon 6975P-C).", "Our DFT code, r²SCAN DFPT Γ-point phonons, permittivity and Born charges with their ground state (8 atoms, 5×5×5 k-mesh, further k-points of its own for the field's response): 87 s on 4 vCPUs (Intel Xeon Platinum 8488C).", "pydefect, finite-size charge corrections, 12 runs: 2 to 3 s each on 4 vCPUs (AMD EPYC), summing to 28 s.", "Its runs, timed or not, include those on the perfect crystal, and any on an element, but not those behind its hull of competing phases."]}}